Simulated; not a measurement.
{"formula": "BaSr3Pu2N6", "space_group": "C2/m", "property": "relaxed structure and formation energy", "method": {"name": "r²SCAN", "program": "dft", "known_error": "On compounds of Pa to Cm in our tests, with or without rVV10, it missed over 50 measured formation enthalpies by 0.07 to 0.08 eV per atom and 147 volumes by 2.2% on average."}, "notes": ["A learned potential took the relaxation's first steps, and DFT finished it. No distortion of lower symmetry was looked for, except any that an order of spins or orbitals brings, so the crystal may be unstable against one.", "The values with spin–orbit coupling rest on a further run, with no atom moved and the spins started along c. All the others leave it out. With Pa to Cm we haven't tested the coupling's effect on the formation energy against measurement, and it can differ much between functionals and between programs.", "The hull is built from a list of measured and predicted phases of these elements, in the same method. Most of those were relaxed by a learned potential and then loosely by DFT, which in a few left the potential's cell as it was.", "In our tests the cohesive energies of Th to Cm missed by up to 1 eV per atom.", "The density takes Pu's mass number as 244.", "A label such as Sr1 counts that element's sites, in the structure's order.", "The formation energy is relative to bcc Ba, fcc Sr (ferromagnetic in r²SCAN, unlike the real metal; the moments lower that metal by about 8 meV per Sr atom), distorted δ-Pu (not its usual form, antiferromagnetic in r²SCAN, unlike the real metal) and N₂ molecules.", "Our list of phases has no other structure of this formula, so none was compared.", "A partly filled 5f shell has several states in r²SCAN, and a calculation can end in one that is up to 0.1 eV per atom above the lowest, with another gap and another ranking of the magnetic orders.", "The moments on plutonium are the spins alone, without the orbital moment, which opposes the spin and is usually as large or larger. The real moments on plutonium, and their order, may be quite different, or they may vanish.", "Plutonium has no stable isotope, so this crystal is radioactive.", "With spin–orbit coupling a gap in r²SCAN is usually too narrow, so it needn't be nearer the real one than the gap without.", "r²SCAN can choose the wrong magnetic order, or give one to a crystal that really has none."], "structure": {"cell": {"a": 15.577, "b": 3.743, "c": 7.491, "beta": 102.42}, "sites": [["Ba", "2a", 0, 0, 0], ["Sr", "2c", 0, 0, 0.5], ["Sr", "4i", 0.3309, 0, 0.157], ["Pu", "4i", 0.3262, 0, 0.6667], ["N", "4i", 0.1738, 0, 0.1335], ["N", "4i", 0.1909, 0, 0.6013], ["N", "4i", 0.458, 0, 0.71]], "relaxed_in": "r²SCAN", "before_relaxation": {"source": "a calculated one from the Alexandria database", "space_group": "C2/m", "cell": {"a": 16.137, "b": 3.68, "c": 7.411, "beta": 102.74}, "sites": [["Ba", "2a", 0, 0, 0], ["Sr", "2c", 0, 0, 0.5], ["Sr", "4i", 0.3288, 0, 0.1647], ["Pu", "4i", 0.3272, 0, 0.6613], ["N", "4i", 0.1742, 0, 0.1354], ["N", "4i", 0.1895, 0, 0.5798], ["N", "4i", 0.4575, 0, 0.7083]]}}, "values": {"formation_energy_eV_per_atom": -1.074, "energy_above_hull_meV_per_atom": 46, "cohesive_energy_eV_per_atom": 4.63, "band_gap_eV": 0.67, "gap_is_direct": false, "least_direct_gap_eV": 0.68, "density_g_per_cm3": 7.57, "volume_Å3_per_atom": 17.77, "magnetic_order": "antiferromagnetic", "kind_of_order_is_decided_in_this_method": true, "net_moment_μB_per_formula_unit": 0.0, "formation_energy_with_spin_orbit_eV_per_atom": -1.117, "band_gap_with_spin_orbit_eV": 0.55, "dimensions_of_bonding": 3, "is_polar": false, "nearest_neighbours_Å": {"Pu–N": 2.01, "Sr–N": 2.42, "Ba–N": 2.68}, "neighbours": {"Ba": "6 N (2 at 2.68 and 4 at 2.84 Å)", "Sr1": "6 N (4 at 2.62 and 2 at 2.91 Å) [SrN₆ octahedron, uneven bonds, angles 77 to 103°]", "Sr2": "6 N (5 at 2.42 to 2.86 and 1 at 3.23 Å) [SrN₆ octahedron, uneven bonds, angles 77 to 95°]", "Pu": "6 N (2 at 2.01 to 2.06, 2 at 2.40 and 2 at 2.72 Å, the nearest two 176° apart), 5 Sr (2 at 3.55, 1 at 3.66 and 2 at 3.72 Å) and 2 Pu at 3.58 Å [PuN₆ octahedron, uneven bonds, angles 84 to 103°]", "N1": "2 Pu at 2.40 Å, 3 Sr (1 at 2.42 and 2 at 2.86 Å) and 1 Ba at 2.68 Å", "N2": "3 Pu (1 at 2.06 and 2 at 2.72 Å) and 3 Sr (2 at 2.68 and 1 at 2.91 Å)", "N3": "1 Pu at 2.01 Å, 3 Sr (2 at 2.62 and 1 at 3.23 Å) and 2 Ba at 2.84 Å"}, "shortest_distances_of_other_pairs_Å": {"Sr–Sr": 3.58, "Ba–Sr": 3.63, "Ba–Ba": 3.74, "Ba–Pu": 3.76}, "lowest_mixture_of_other_formulas": [{"formula": "SrPuN2", "space_group": "R-3m", "share_of_atoms": 0.556, "formation_energy_eV_per_atom": -1.328, "structure_is_by_analogy": true}, {"formula": "Sr4PuN5", "space_group": "I4", "share_of_atoms": 0.278, "formation_energy_eV_per_atom": -0.988, "structure_is_from": "Alexandria"}, {"formula": "Ba12N7", "space_group": "P2/m", "share_of_atoms": 0.093, "formation_energy_eV_per_atom": -0.624, "structure_is_from": "our own calculations"}, {"formula": "BaN2", "space_group": "C2/c", "share_of_atoms": 0.073, "formation_energy_eV_per_atom": -0.68, "structure_is_from": "the Materials Project"}], "energy_above_that_mixture_meV_per_atom": 46}, "notes_on_the_results": {"notes": ["Through its 6 N, Ba shares edges with 2 Ba, 6 Sr and 4 Pu, and corners with 6 Sr. Through its 6 N, Sr1 shares edges with 2 Ba, 6 Sr and 4 Pu, and corners with 4 Ba and 2 Pu. Through its 6 N, Sr2 shares edges with 2 Ba, 6 Sr and 4 Pu, and corners with 1 Ba and 5 Pu. Through its 6 N, Pu shares edges with 2 Ba, 6 Sr and 4 Pu, and corners with 6 Sr.", "Its gap is called direct or indirect in the zone of the magnetic cell, which is twice as large as the crystal's primitive cell and folds its bands. r²SCAN puts the filled 5f levels of plutonium too high and the empty ones too low, so the real gap may be much wider than r²SCAN's.", "Spin–orbit coupling changes the gap by at most a third, and on average narrows the direct gaps by under a third of the least one, so the bands are taken not to be inverted by it."]}, "run_times": {"relaxation_and_ground_state": ["The learned potential PET-OMat, first guess at the structure, which DFT may not use (12 atoms): 9 s on 4 vCPUs (AMD EPYC).", "r²SCAN single point, 5 runs (12 atoms): from 50 s (60 k-points, spin-polarised) to 4.2 min (96 k-points, spin-polarised, light settings) on 4 vCPUs (Intel Xeon), summing to 9.1 min.", "r²SCAN single point, 30 runs (spin-polarised): from 22 s (12 atoms, 120 k-points, light settings) to 11 min (48 atoms, 32 k-points, light settings) on 16 vCPUs, summing to 47 min.", "r²SCAN relaxation (12 atoms, 200 k-points, spin-polarised, 10 steps): 6.3 min on 16 vCPUs (Intel Xeon).", "r²SCAN single point with band energies, 3 runs (24 atoms, spin-polarised): from 38 s (30 k-points, bands at 12 k-points) to 2.9 min (100 k-points, bands at 113 k-points) on 16 vCPUs (Intel Xeon), summing to 4.6 min.", "r²SCAN+SOC single point with band energies, 2 runs (24 atoms, 30 k-points): 7.2 min (bands at 12 k-points) and 30 min (with a search for the band edges over many further k-points) on 16 vCPUs (Intel Xeon).", "Together these used 26 vCPU-hours."]}}